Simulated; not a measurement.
{"formula": "Pd5AgAu6", "space_group": "Cmmm", "property": "Mössbauer parameters", "of": {"nucleus": "197Au"}, "method": {"name": "r²SCAN", "program": "dft", "known_error": "Those of linear gold(I) were 11 to 38% too small, and those of square-planar gold(III) up to 1.9 mm/s off, most of all where the measured one is near zero."}, "notes": ["Spin–orbit coupling is left out, which can move the gradients at and beside Au. In our tests it moved some heavy elements' by next to nothing, and Bi's in Bi₂Se₃ by over half."], "caution": "Some of these results are doubtful; see the notes after them.", "structure": {"cell": {"a": 4.044, "b": 12.113, "c": 8.002}, "sites": [["Pd", "2a", 0, 0, 0], ["Pd", "4i", 0, 0.3335, 0], ["Pd", "4j", 0, 0.333, 0.5], ["Ag", "2d", 0, 0, 0.5], ["Au", "4l", 0, 0.5, 0.247], ["Au", "8n", 0, 0.1676, 0.2487]], "relaxed_in": "r²SCAN", "starting_structure": "a calculated one from the Alexandria database"}, "values": {"sites": {"Au1": {"isomer_shift_mm_per_s": null, "quadrupole_splitting_mm_per_s": 0.3, "Vzz_1e21_V_per_m2": 2.61, "asymmetry": 0.71, "Vzz_axis": "along a"}, "Au2": {"isomer_shift_mm_per_s": null, "quadrupole_splitting_mm_per_s": 0.25, "Vzz_1e21_V_per_m2": 2.4, "asymmetry": 0.07, "Vzz_axis": "at 13° to its shortest bond (to Pd)"}}}, "ground_state": {"method": "r²SCAN", "program": "dft", "energy_above_hull_meV_per_atom": 8, "magnetic_order": "none"}, "notes_on_the_results": {"notes": ["The parameters are for atoms at rest. Velocities are for the γ ray of 77.3 keV. The splitting has the sign of eQVzz, for the ground level's tabulated quadrupole moment Q of +547 mb (Stone, IAEA, INDC(NDS)-0833, 2021). A site's number counts its element's sites in the structure's order.", "At Au1 the isomer shift comes out as +0.24 mm/s.", "At Au1, a coarser mesh of k-points changes the quadrupole splitting by 0.02 mm/s.", "At Au2 the isomer shift comes out as +0.30 mm/s.", "By Löwdin's projections in the DFT code, Au1's d orbitals hold 9.75 electrons, and dxy + dx²−y² − (dxz + dyz)/2 − dz² is 0.00, with z along the axis of Vzz; Au2's d orbitals hold 9.74 electrons, and dxy + dx²−y² − (dxz + dyz)/2 − dz² is 0.00, with z along the axis of Vzz. These counts move charge from anions to cations, so they compare only between sites with like neighbours, and to about 0.03 electron. A positive imbalance makes Vzz more positive, but uneven p orbitals, which aren't counted, often outweigh it.", "The isomer shift is against a source in Pt, from the density at the nucleus by a straight line that is fitted to the measured shifts of 12 sites. It misses those by nearly a fifth of their range, so the shift isn't given as a value."]}, "run_times": {"this_property": ["r²SCAN single point with electric field gradients (12 atoms, 960 k-points): 66 s on 4 vCPUs (Intel Xeon).", "r²SCAN single point with electric field gradients on a coarser k-mesh as a check (12 atoms, 432 k-points): 32 s on 4 vCPUs (Intel Xeon).", "r²SCAN single point (12 atoms, 432 k-points): 61 s on 4 vCPUs (AMD EPYC).", "Together these used 11 vCPU-minutes."]}}